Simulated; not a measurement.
{"formula": "Be", "space_group": "P6_3/mmc", "property": "relaxed structure and ground state", "method": {"name": "BLYP", "program": "dft", "in_general": "The crystal is relaxed with density functional theory in a plane-wave PAW code, using BLYP, a GGA functional, with spin. DFT starts from a learned potential's guess (PET-MAD or PET-OMat) where that lies near the starting structure, and from the starting structure too where the guess goes far. A few collinear magnetic orders are tried wherever a moment survives, and the relaxation keeps the starting symmetry unless such an order lowers it. All this is at 0 K, for perfectly ordered crystals, without zero-point energy, spin–orbit coupling, a Hubbard U or long-range dispersion forces."}, "values": {"volume_Å3_per_atom": 7.92, "density_g_per_cm3": 1.89, "formation_energy_eV_per_atom": 0.0, "band_gap_eV": 0.0, "magnetic_order": "none"}, "structure": {"cell": {"a": 2.268, "c": 3.558}, "sites": [["Be", "2c", "1/3", "2/3", 0.25]], "relaxed_in": "BLYP", "starting_structure": "a measured one from the Crystallography Open Database", "before_relaxation": {"space_group": "P6_3/mmc", "cell": {"a": 2.285, "c": 3.584}, "sites": [["Be", "2c", "1/3", "2/3", 0.25]]}}, "measured": ["Measured at an unlisted temperature: a = 2.285 Å and c = 3.584 Å (Acta Crystallographica, Section B 40, 169, 1984; COD 9017314). The relaxed volume is 2.2% smaller."], "notes_on_the_results": {"notes": ["Relaxed Be: space group P6_3/mmc, 2 atoms in the primitive cell, 7.92 Å³ per atom, 1.89 g/cm³", "Neighbours: Be has 12 Be (6 at 2.21 and 6 at 2.27 Å) [anticuboctahedron].", "Formation energy: 0.000 eV per atom, from hcp Be (space group P6_3/mmc).", "Magnetism: no moments survive from a start with parallel spins.", "Band gap (BLYP): none, so it is a metal. The density of states at the Fermi level, averaged over about 0.1 eV, is 0.06 per eV per atom."]}, "run_times": {"this_calculation": ["BLYP single point (2 atoms, 700 k-points, spin-polarised): 1 s on 4 vCPUs (AMD EPYC).", "BLYP relaxation, 2 runs (2 atoms, 4 steps): 3 s (6,776 k-points) and 9 s (15,979 k-points) on 4 vCPUs.", "BLYP single point with band energies (2 atoms, 3,179 k-points, bands at 870 k-points): 2 s on 4 vCPUs (AMD EPYC).", "Together these used 60 vCPU-seconds."]}}